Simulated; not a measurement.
{"formula": "LiBBr4", "space_group": "P-42c", "property": "effective masses", "method": {"name": "r²SCAN+rVV10 without spin–orbit coupling or phonons, as the bare bands' conductivity masses, averaged over each edge's carriers at 300 K", "program": "The DFT code and BoltzTraP2 26.3.1", "known_error": "In our tests against HSE06 with spin–orbit coupling, r²SCAN's mean masses were 8% off for the electrons of 12 semiconductors and 13% off for the holes of nine, which were mostly too light."}, "notes": ["A carrier's mass is the harmonic mean over directions.", "The distance to the next band is the least at one k-point, among the states within 0.1 eV of the edge.", "A density-of-states mass gives the effective density of states at 300 K, and can lie under the conductivity mass where a band isn't parabolic.", "The remaining notes are on the crystal's structure and ground state.", "The gap of a halide in r²SCAN+rVV10 is typically 25 to 35% too narrow, by our tests."], "values": {"electron_mass_mₑ": 1.2, "electron_masses_by_direction_mₑ": {"in the ab plane": 1.9, "along c": 0.74}, "electron_density_of_states_mass_mₑ": 1.3, "effective_density_of_conduction_states_at_300_K_per_cm3": 3.9e+19, "conduction_bottom_at": "Γ", "distance_to_the_next_conduction_band_eV": 0.43, "hole_mass_mₑ": 2.4, "hole_masses_by_direction_mₑ": {"in the ab plane": 3.2, "along c": 1.6}, "hole_density_of_states_mass_mₑ": 2.1, "effective_density_of_valence_states_at_300_K_per_cm3": 7.5e+19, "valence_top_at": "M", "distance_to_the_next_valence_band_eV": 0.12}, "structure": {"cell": {"a": 5.854, "c": 9.522}, "sites": [["Li", "2e", 0, 0, 0], ["B", "2b", 0.5, 0, 0.25], ["Br", "8n", 0.2107, 0.3056, 0.6306]], "relaxed_in": "r²SCAN+rVV10", "starting_structure": "a calculated one, made by putting other elements into a structure from the Materials Project or the Crystallography Open Database and relaxing it with the learned potential PET-OMat"}, "ground_state": {"method": "r²SCAN+rVV10", "program": "dft", "energy_above_hull_meV_per_atom": 32, "magnetic_order": "none"}, "run_times": {"this_property": ["r²SCAN+rVV10 single point with band energies (12 atoms, 36 k-points, bands at 24 k-points): 17 s on 4 vCPUs (Intel Xeon).", "r²SCAN+rVV10 single point with band energies, 4 runs (12 atoms, 36 k-points): from 5 s (bands at 145 k-points) to 28 s (bands at 320 k-points) on 16 vCPUs, summing to 53 s.", "BoltzTraP2, band interpolation and Boltzmann transport (12 atoms, 8 bands, 250 irreducible k-points): 4 s on 4 vCPUs (Intel Xeon).", "Together these used 16 vCPU-minutes."]}}